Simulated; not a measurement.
{"formula": "Sc3Ni4Ge4", "space_group": "Immm", "property": "relaxed structure and formation energy", "method": {"name": "r²SCAN", "program": "dft", "known_error": "On magnetic metals in our tests, it missed measured formation enthalpies by 0.08 eV per atom and volumes by 2% on average. Its competing phases and elements may have used any of our builds. Put on one zero, their energies agreed within 0.13 meV per atom in nine of ten, but about one magnetic run in fifty ended in another state."}, "notes": ["A learned potential took the relaxation's first steps, and DFT finished it. No distortion of lower symmetry was looked for, except any that an order of spins or orbitals brings, so the crystal may be unstable against one.", "The hull is built from a list of measured and predicted phases of these elements, in the same method. Most of those were relaxed by a learned potential and then loosely by DFT, which in a few left the potential's cell as it was.", "In our tests the cohesive energies of 22 transition metals missed by 0.4 eV per atom on average, and a compound carries its elements' errors in proportion.", "The states at the Fermi level are averaged over about 0.1 eV.", "A label such as Sc1 counts that element's sites, in the structure's order.", "A crystal with this formula and space group has been made, but this one began from another, predicted structure, and needn't have the same arrangement of atoms.", "The formation energy is relative to hcp Sc (ferromagnetic in r²SCAN, unlike the real metal; the moments lower that metal by about 40 meV per Sc atom), ferromagnetic fcc Ni and diamond Ge."], "caution": "Some of these results are doubtful; see the notes after them.", "structure": {"cell": {"a": 3.404, "b": 4.027, "c": 24.452}, "sites": [["Sc", "2a", 0, 0, 0], ["Sc", "4j", 0.5, 0, 0.3541], ["Ni", "4i", 0, 0, 0.2561], ["Ni", "4j", 0.5, 0, 0.0954], ["Ge", "4i", 0, 0, 0.4486], ["Ge", "4j", 0.5, 0, 0.19]], "relaxed_in": "r²SCAN", "before_relaxation": {"source": "a calculated one from the Alexandria database", "space_group": "Immm", "cell": {"a": 3.384, "b": 4.08, "c": 24.765}, "sites": [["Sc", "2a", 0, 0, 0], ["Sc", "4j", 0.5, 0, 0.3549], ["Ni", "4i", 0, 0, 0.2571], ["Ni", "4j", 0.5, 0, 0.0953], ["Ge", "4i", 0, 0, 0.449], ["Ge", "4j", 0.5, 0, 0.1896]]}}, "values": {"formation_energy_eV_per_atom": -0.682, "energy_above_hull_meV_per_atom": 82, "cohesive_energy_eV_per_atom": 4.88, "band_gap_eV": 0.0, "states_at_fermi_level_per_eV_per_atom": 0.47, "unenhanced_sommerfeld_coefficient_mJ_per_K2_per_mol_of_atoms": 1.1, "density_g_per_cm3": 6.54, "volume_Å3_per_atom": 15.24, "magnetic_order": "antiferromagnetic", "kind_of_order_is_decided_in_this_method": false, "net_moment_μB_per_formula_unit": 0.0, "dimensions_of_bonding": 3, "is_polar": false, "nearest_neighbours_Å": {"Ni–Ge": 2.28, "Sc–Ge": 2.85, "Sc–Ni": 2.89}, "neighbours": {"Sc1": "4 Ni at 2.89 Å, 8 Ge at 2.92 Å and 2 Sc at 3.40 Å", "Sc2": "6 Ge (4 at 2.85 and 2 at 2.87 Å), 6 Ni (4 at 2.91 and 2 at 2.94 Å) and 2 Sc at 3.40 Å [2 more Ni at 3.36 Å]", "Ni1": "4 Ge (2 at 2.35 and 2 at 2.41 Å), 4 Ni at 2.65 Å and 2 Sc at 2.94 Å", "Ni2": "3 Ge (2 at 2.28 and 1 at 2.31 Å) and 6 Sc (2 at 2.89 and 4 at 2.91 Å)", "Ge1": "2 Ni at 2.28 Å (124° apart), 1 Ge at 2.51 Å and 6 Sc (2 at 2.87 and 4 at 2.92 Å)", "Ge2": "5 Ni (1 at 2.31, 2 at 2.35 and 2 at 2.41 Å) and 4 Sc at 2.85 Å"}, "lowest_mixture_of_other_formulas": [{"formula": "ScNiGe", "space_group": "Pnma", "share_of_atoms": 0.818, "formation_energy_eV_per_atom": -0.849, "structure_is_from": "the Materials Project"}, {"formula": "NiGe", "space_group": "Pnma", "share_of_atoms": 0.182, "formation_energy_eV_per_atom": -0.263, "structure_is_from": "the Materials Project"}], "energy_above_that_mixture_meV_per_atom": 60}, "notes_on_the_results": {"notes": ["The crystal lies 82 meV per atom above another structure of this formula, one from the Materials Project in space group Immm too but with its atoms arranged differently. That structure has a formation energy of −0.764 eV per atom and 14.9 Å³ per atom, and is listed with 11 atoms in its primitive cell. On its own mesh of k-points, that structure's gap is zero in r²SCAN.", "The magnetic order is undecided, since the lowest states are too close to rank with confidence. DFT often gives a metal weak moments that the real one lacks, so this one's may not be real."]}, "run_times": {"relaxation_and_ground_state": ["The learned potential PET-OMat, first guess at the structure, which DFT may not use (11 atoms): 6 s on 4 vCPUs (AMD EPYC).", "r²SCAN single point, 6 runs (11 atoms): from 17 s (200 k-points, light settings) to 92 s (200 k-points, spin-polarised, light settings) on 4 vCPUs (Intel Xeon), summing to 4.2 min.", "r²SCAN single point, 11 runs (spin-polarised): from 16 s (22 atoms, 100 k-points, light settings) to 94 s (22 atoms, 240 k-points) on 16 vCPUs, summing to 7.8 min.", "r²SCAN relaxation (11 atoms, 256 k-points, 5 steps): 20 s on 16 vCPUs (Intel Xeon).", "r²SCAN single point with band energies (22 atoms, 240 k-points, bands at 152 k-points, spin-polarised): 91 s on 16 vCPUs (Intel Xeon).", "Together these used 2.9 vCPU-hours."]}}